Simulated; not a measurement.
{"formula": "YSi2", "space_group": "P6/mmm", "property": "relaxed structure and ground state", "method": {"name": "vdW-DF3-opt2", "program": "VASP 6.6.1", "in_general": "The crystal is relaxed with density functional theory in VASP, a plane-wave PAW code, using vdW-DF3-opt2, a nonlocal van der Waals functional, with spin. DFT starts from a learned potential's guess (PET-MAD or PET-OMat) where that lies near the starting structure, and from the starting structure too where the guess goes far. A few collinear magnetic orders are tried wherever a moment survives, and the relaxation keeps the starting symmetry unless such an order lowers it. All this is at 0 K, for perfectly ordered crystals, without zero-point energy, spin–orbit coupling or a Hubbard U. VASP gives the energies, forces and stresses, and our own optimiser moves the atoms and the cell, with the stress corrected for the finite cutoff.", "caveats": ["The real crystal lacks some of its Si. This is the ideal structure, with none missing."]}, "structure": {"cell": {"a": 4.088, "c": 3.922}, "sites": [["Y", "1a", 0, 0, 0], ["Si", "2d", "1/3", "2/3", 0.5]], "relaxed_in": "vdW-DF3-opt2", "starting_structure": "a calculated one from the Materials Project", "before_relaxation": {"space_group": "P6/mmm", "cell": {"a": 4.075, "c": 3.99}, "sites": [["Y", "1a", 0, 0, 0], ["Si", "2d", "1/3", "2/3", 0.5]]}}, "values": {"volume_Å3_per_atom": 18.93, "density_g_per_cm3": 4.24, "formation_energy_eV_per_atom": -0.554, "band_gap_eV": 0.0, "magnetic_order": "none"}, "notes_on_the_results": {"notes": ["Relaxed YSi₂: space group P6/mmm, 3 atoms in the primitive cell, 18.93 Å³ per atom, 4.24 g/cm³", "Neighbours: Y has 12 Si at 3.07 Å. Si has 3 Si at 2.36 Å and 6 Y at 3.07 Å. The shortest Y–Y distance is 3.92 Å.", "Formation energy: −0.554 eV per atom, from hcp Y (space group P6_3/mmc) and Si (space group Fd-3m).", "Magnetism: no moments. No lower state came from starting with parallel spins.", "Band gap (vdW-DF3-opt2): none, so it is a metal. The density of states at the Fermi level, averaged over about 0.1 eV, is 0.67 per eV per atom."]}, "run_times": {"this_calculation": ["VASP, vdW-DF3-opt2 single point, 3 runs (3 atoms, light settings): from 16 s (8×8×8 k-mesh, spin-polarised) to 21 s (8×8×8 k-mesh) on 16 vCPUs (AMD EPYC), summing to 54 s.", "The learned potential PET-OMat, finite-difference Hessian to precondition DFT's relaxation, 2 runs (3 atoms): 7 to 9 s each on 4 vCPUs (Intel Xeon).", "VASP, vdW-DF3-opt2 relaxation, 2 runs (3 atoms, 4 steps): 46 s (392 k-points) and 2.0 min (2,366 k-points) on 16 vCPUs (AMD EPYC).", "VASP, vdW-DF3-opt2 single point with band energies (3 atoms, 10×10×10 k-mesh, bands at 188 k-points): 35 s on 16 vCPUs (AMD EPYC).", "Together these used 70 vCPU-minutes."]}}